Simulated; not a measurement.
{"property": "binding of a point defect to a dislocation", "host": "Si", "host_structure": "diamond-cubic", "dislocation": "90° Shockley partial", "burgers_vector": "1/6⟨112⟩, 2.22 Å long", "line": "⟨110⟩", "glide_plane": "{111}", "form": "glide set, with the single-period reconstruction, which in r²SCAN lies 0.06 eV/Å above the lowest form found", "defect": "N in place of Si", "series": ["Substitutes for Si, and its vacancy, at the 90° Shockley partial (single period) in Si, by defect", "N in place of Si at the dislocations of Si, by dislocation", "Substitutional N at the 90° Shockley partial (single period) in diamond-cubic elements, by host"], "definition": "The defect's energy in the perfect crystal less that at its best place found at the core, each over the same cell without it, so that a positive value means attraction. The defect is defined by the atoms added and removed, and may take any shape. The main value has the Fermi level at the middle of each method's own gap, and on each side the charge that HSE06 makes stable there, among those found. The cores' own bands keep their filling.", "cell": "A periodic cell of 576 atoms, 15.4 Å long along the line, has two straight dislocations of opposite sign, joined by a ribbon of intrinsic stacking fault. Each lies 19 Å from the nearest other, and the cell was strained to cancel its mean stress, except along the line. One dislocation takes the defect.", "method": "Plane-wave PAW DFT in our DFT code, at 0 K, with no vibrations or spin–orbit coupling. Every run has a cutoff of 330 eV (the middle of its fade, and below the program's default for many elements) and Gaussian smearing of 0.01 eV. r²SCAN relaxed the structures, at its own lattice. The values in HSE06 and a dielectric-dependent r²SCAN hybrid (8.5% exact exchange, which is 1/ε∞ in r²SCAN) are single points on those. Each supercell's energy follows our DFT code's search for lower electronic states, magnetic ones included. The reference is a perfect supercell of 576 atoms with the same length along the line. Forces are under 0.02 eV/Å, at the k-point (¼, ¼, ¼). Charged cells have Kumagai and Oba's correction, with r²SCAN's static permittivity (a mean of 11.7), and the two cells are aligned by the potential at the atoms farthest from the cores. A charge counts only where our own test finds its carriers bound to the defect, and not spread through the cell or along a core. A carrier that only a hybrid's own relaxation would trap is missed.", "search": "At the core the learned potential PET-MAD made 64 relaxations, from unlike sites and from random leaps. At each charge of the main search another learned potential relaxed 44 starts. DFT relaxed 15 structures: the lowest of those and some sites picked for their strain or bonding, and at other charges its own lowest and some with a bond opened. The perfect crystal was searched likewise, with 9 in DFT.", "known_errors": "This kind of calculation missed its small check against measurements. In Si, r²SCAN binds neutral O 44% and neutral B 90% more strongly than measured, and neutral Au 53% more weakly, though measurements average over sites. A weaker check of sites, mostly against images of nitride alloys, passed with 9 of 10: in eight cases in GaN, AlN and diamond (four from one experiment) r²SCAN puts the solute on the observed side of the core, as its size alone would, and in GaN it picks the dislocation that gathers more Al, but not the one that gathers more Mg. Binding energies in other hosts, and the charge levels, are unchecked. In 15 repeats, a cell with 1.8 times the atoms changed r²SCAN's binding by 0.025 eV (3%) on average, and by up to 0.08 eV (20%) for a charged dopant in GaAs. In 5, a longer line changed it by 0.016 eV (1%) on average. In 29 random cases, two searches from different seeds, one twice as wide and neither with exchanges of atoms, gave main values within 0.05 eV in 25. For a vacancy and an interstitial in SiC they differed by 0.6 and 0.7 eV (19 and 66%). In 6 cases the energy at some charge differed by over 0.1 eV, so the other charges and the levels are less sure. On 67 bindings in 14 semiconductors, r²SCAN in VASP differed by 0.024 eV (2%) on average, and at most by 0.18 eV (43%), for Cu in InP. That leaves out five in which VASP ended in another spin state, and those in which it gave no value. In 58 tests of r²SCAN, PBEsol and RPBE on small cells, these settings gave forces within 0.5% of those at 600 eV with the default cores.", "doubts": ["Some of these results are doubtful; see the notes after them."], "charge": {"at_the_core": 0, "in_the_perfect_crystal": 0}, "binding_energy_eV": {"r²SCAN": 1.32, "HSE06": 1.33, "dielectric-dependent r²SCAN hybrid": 1.34}, "by_charge": {"+1": {"r²SCAN at the core": "4 Si at 1.94–2.06 Å, 0.0 μB", "r²SCAN in the perfect crystal": "4 Si at 2.02–2.03 Å, 0.0 μB", "binding_eV": {"r²SCAN": 1.28, "HSE06": 1.32}}, "0": {"r²SCAN at the core": "3 Si at 1.82–1.84 Å, 1.0 μB", "r²SCAN in the perfect crystal": "3 Si at 1.84 Å, 1.0 μB", "binding_eV": {"r²SCAN": 1.32, "HSE06": 1.33}}, "−1": {"r²SCAN at the core": "3 Si at 1.79–1.89 Å, 0.0 μB", "r²SCAN in the perfect crystal": "3 Si at 1.82–1.83 Å, 0.0 μB", "binding_eV": {"r²SCAN": 1.61, "HSE06": 1.64}}, "−3": {"r²SCAN at the core": "not calculated", "r²SCAN in the perfect crystal": "leaves electrons in a band"}}, "charge_levels": {"about": "Transitions between the charges that count, in eV above the perfect crystal's valence edge, so with no shallow, hydrogen-like ones. HSE06 has only the charges that r²SCAN makes stable in or near its gap, at the core or in the crystal. The core's are given only within the window in which the clean core stays neutral, as judged by the clean array's bands and by opening a bond to trap two carriers.", "r²SCAN": {"crystal's_gap": 0.77, "in_the_perfect_crystal": {"+1/0": 0.14, "0/−1": 0.68}, "window": [0.08, 0.59], "binding_eV_with_the_Fermi_level_at_the_window's_ends": [1.28, 1.52]}, "HSE06": {"crystal's_gap": 1.15, "in_the_perfect_crystal": {"+1/0": 0.45, "0/−1": 0.94}, "window": [0.1, 0.98], "at_the_core": {"+1/0": 0.43}, "binding_eV_with_the_Fermi_level_at_the_window's_ends": [1.32, 1.64]}}, "by_place": {"about": "r²SCAN's binding at each unlike place that it relaxed, with the charge +1 there and in the perfect crystal. It leaves out 3 where the defect didn't hold that charge or the other dislocation changed, which may be lower.", "columns": ["x from the core's middle (Å)", "y", "the clean site's volume (% over the crystal's)", "nearest atoms", "binding (eV)"], "rows": [[-0.4, -3.7, -6.1, "4 Si at 1.94–2.06 Å", 1.28], [-0.3, -3.8, -6.1, "3 Si at 1.81–1.82 Å", 1.22], [-2.4, 0.6, 1.1, "3 Si at 1.80–1.86 Å", 0.54], [-8.3, 9.9, 0.0, "4 Si at 2.01–2.05 Å", 0.02, "between the dislocations"]]}, "structures_in_r²SCAN": {"about": "Of the main states. Atoms are given in Å from the guest, with z along the line, and at the core y normal to {111}. The crystal's nearest neighbours are 2.36 Å apart. A Löwdin charge depends on its basis, and suits only a comparison of the two places.", "clean_core": {"period_ang": 3.85, "in_7.70_ang_of_line": {"rings_of_3_4_5_or_7_atoms": {"5": 2, "7": 6}, "atoms_without_their_four_usual_neighbours": {}}, "shortest_and_longest_bonds_ang": {"Si–Si": [2.31, 2.45]}, "least_and_greatest_bond_angle_deg": [97, 134]}, "at_the_core": {"ang_from_the_core's_middle": 1.8, "side": "the extra half-plane's (compressed)", "clean_site's_Voronoi_volume_percent_over_the_crystal's": 0.0, "clean_site's_neighbours": {"Si": 4}, "electron's_potential_energy_at_the_clean_site_over_the_far_atoms'_eV": -0.08, "nearest_atoms": "3 Si at 1.82–1.84 Å", "ang_off_its_site": 0.68, "host_atoms_that_moved_over_0.3_bonds": 0, "Lowdin_charge_e": -0.88, "moment_added_to_the_cell_muB": 1.0, "guest's_Hirshfeld_moment_muB": 0.02, "atoms": ["N 0.00 0.00 0.00", "Si 0.09 -1.82 0.08", "Si -0.52 0.82 1.55", "Si -0.28 0.81 -1.63", "Si -2.65 0.27 -1.90", "Si 3.03 0.15 -1.52", "Si -2.81 0.28 1.91", "Si -2.02 -2.84 0.10", "Si 0.55 0.07 3.49", "Si 1.14 -2.87 -1.76", "Si -0.01 3.23 -1.72", "Si 1.14 -2.91 1.95", "Si -0.07 3.22 1.95", "Si 2.82 0.11 2.58", "Si 3.73 1.02 0.53", "Si -3.82 1.09 -0.01", "Si 0.67 0.10 -3.92", "Si -3.06 -2.05 -1.83", "Si -3.09 -2.06 2.01"]}, "in_the_perfect_crystal": {"nearest_atoms": "3 Si at 1.84 Å", "ang_off_its_site": 0.57, "host_atoms_that_moved_over_0.3_bonds": 0, "Lowdin_charge_e": -0.86, "moment_added_to_the_cell_muB": 1.0, "guest's_Hirshfeld_moment_muB": 0.07, "relaxation_volume_from_the_cell's_pressure_ang3": -18.7, "atoms": ["N 0.00 0.00 0.00", "Si -1.64 -0.78 -0.33", "Si 0.19 1.80 -0.33", "Si 1.11 -0.78 1.25", "Si 1.47 -1.04 -2.55", "Si 0.24 -0.17 3.36", "Si -3.04 -0.17 1.48", "Si -0.85 2.92 1.48", "Si -0.80 2.80 -2.30", "Si -2.91 -0.18 -2.30", "Si -1.84 -3.20 -0.45", "Si 2.40 2.80 -0.46", "Si 1.32 -3.20 1.36", "Si 3.46 -0.18 1.36", "Si -3.08 2.18 1.50", "Si 0.25 2.18 3.42", "Si -1.97 -0.96 3.42"]}}, "notes_on_the_results": {"doubts": ["With the guest replaced by Si again, the dislocation relaxed up to 0.42 eV below the clean cell in r²SCAN. In every method such a fall is taken off the binding of each state whose core has changed in that way, which the main one's hasn't. A state that is only about halfway there is unsure by the whole fall, and a level includes any difference between its two charges' falls."]}, "run_times": ["r²SCAN relaxation of the host alone in the dipole's cell, with a search for lower electronic states, in our DFT code (576 atoms): 340 s on 32 vCPUs (AMD EPYC).", "a search of a defect's sites and shapes, with the learned potential PET-MAD, 2 runs (576 atoms): 262 to 354 s each on 16 vCPUs (AMD EPYC).", "r²SCAN relaxation of the defect in the dipole's cell, with a search for lower electronic states, in our DFT code, 15 runs (576 atoms): 27 to 146 s each on one H100.", "relaxations with a learned potential, and not DFT, 8 runs (576 atoms): 3 to 15 s each on one shared H100.", "r²SCAN relaxation of the host after the guest has left, in the dipole's cell, with a search for lower electronic states, in our DFT code, 3 runs (576 atoms): 27 to 29 s each on one H100.", "HSE06 single point of the defect in the dipole's cell, with a search for lower electronic states, in our DFT code, 3 runs (576 atoms): 47 to 50 s each on one H100.", "HSE06 single point of the host alone in the dipole's cell, with a search for lower electronic states, in our DFT code (576 atoms): 47 s on one H200.", "HSE06 single point of the host after the guest has left, in the dipole's cell, with a search for lower electronic states, in our DFT code (576 atoms): 45 s on one H100.", "r²SCAN relaxation of carriers that the clean core traps, in the dipole's cell, with a search for lower electronic states, in our DFT code, 2 runs (576 atoms): 328 to 1,663 s each on 32 vCPUs (AMD EPYC).", "dielectric-dependent r²SCAN hybrid single point of the defect in the dipole's cell, with a search for lower electronic states, in our DFT code (576 atoms): 65 s on one H100.", "dielectric-dependent r²SCAN hybrid single point of the host alone in the dipole's cell, with a search for lower electronic states, in our DFT code (576 atoms): 59 s on one H200.", "r²SCAN relaxation of the host alone in the perfect supercell, with a search for lower electronic states, in our DFT code (576 atoms): 321 s on 32 vCPUs (AMD EPYC).", "r²SCAN relaxation of the defect in the perfect supercell, with a search for lower electronic states, in our DFT code, 9 runs (576 atoms): 27 to 77 s each on one H100.", "HSE06 single point of the defect in the perfect supercell, with a search for lower electronic states, in our DFT code, 3 runs (576 atoms): 46 to 51 s each on one H100.", "HSE06 single point of the host alone in the perfect supercell, with a search for lower electronic states, in our DFT code (576 atoms): 47 s on one H100.", "dielectric-dependent r²SCAN hybrid single point of the defect in the perfect supercell, with a search for lower electronic states, in our DFT code (576 atoms): 62 s on one H100.", "dielectric-dependent r²SCAN hybrid single point of the host alone in the perfect supercell, with a search for lower electronic states, in our DFT code (576 atoms): 56 s on one H200."]}